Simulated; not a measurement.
{"formula": "CdZn3Te4", "space_group": "P-43m", "property": "Raman spectrum", "method": {"name": "harmonic modes at Γ, from force constants by displacements in r²SCAN+rVV10, and Born charges and Raman tensors by perturbation theory in r²SCAN, with Placzek's formula for a powder's areas at 532 nm and 300 K, off resonance", "program": "The DFT code, with our own scripts for the modes, their symmetries and their areas", "known_error": "In our tests on 40 insulators, half of 110 measured Raman lines were met within 1.4%, and nine in ten within 7%; the line of largest area was the one that is measured strongest in 8 of 10 crystals (whose spectra we took from memory), and no efficiency was set against a measured one."}, "notes": ["Strongest means of largest area. Widths aren't calculated, and a narrow line may stand taller.", "Only a few kinds of bond are examined in naming a mode's motion, so it may also stretch others.", "The values leave out spin–orbit coupling.", "The remaining notes are on the crystal's structure and ground state.", "The gap in r²SCAN+rVV10 is typically 20 to 30% too narrow, by our tests.", "With spin–orbit coupling a gap in r²SCAN+rVV10 is usually too narrow, so it needn't be nearer the real one than the gap without."], "caution": "Some of these results are doubtful; see the notes after them.", "structure": {"cell": {"a": 6.192}, "sites": [["Cd", "1a", 0, 0, 0], ["Zn", "3c", 0, 0.5, 0.5], ["Te", "4e", 0.2598, 0.2598, 0.2598]], "relaxed_in": "r²SCAN+rVV10", "starting_structure": "an ordered model of a disordered alloy, made by putting other elements into a structure from the Materials Project or the Crystallography Open Database and relaxing it with the learned potential PET-OMat"}, "values": {"lines_allowed_by_symmetry": 6, "strongest_line_cm-1": 146, "strongest_line_percent_of_area": 66, "strongest_line_efficiency_1e-9_per_cm_per_sr": 62, "total_efficiency_1e-9_per_cm_per_sr": 94, "lines": [{"frequency_cm-1": 44, "symmetry": "T2", "area_percent_of_strongest": null, "kinetic_energy_and_motion": "Te 46%, Cd 34%, Zn 20%"}, {"frequency_cm-1": 139, "symmetry": "E", "area_percent_of_strongest": "<1", "kinetic_energy_and_motion": "Te 100%"}, {"frequency_cm-1": 146, "symmetry": "A1", "area_percent_of_strongest": 100, "kinetic_energy_and_motion": "Te 100%"}, {"frequency_cm-1": 156, "symmetry": "T2", "area_percent_of_strongest": 2, "kinetic_energy_and_motion": "Cd 52%, Te 39%; stretches Cd–Te"}, {"frequency_cm-1": 175, "symmetry": "T2", "area_percent_of_strongest": 40, "kinetic_energy_and_motion": "Zn 74%, Te 25%; stretches Zn–Te"}, {"frequency_cm-1": 177, "symmetry": "T2", "area_percent_of_strongest": 8, "kinetic_energy_and_motion": "Zn 73%, Te 27%; stretches Zn–Te"}], "optical_modes_by_where_symmetry_allows_them": {"Raman": "A1 + E", "Raman and infrared": "4T2", "neither Raman nor infrared": "2T1"}, "mean_electronic_permittivity": 7.78}, "ground_state": {"method": "r²SCAN+rVV10", "program": "dft", "energy_above_hull_meV_per_atom": 11, "magnetic_order": "none"}, "notes_on_the_results": {"notes": ["Its lines under 50 cm⁻¹ aren't counted among the strongest, in the shares or in the efficiencies. They lie close to the laser's own line, and their areas go nearly as the inverse square of an unsure frequency. As calculated, and in percent of the strongest line above 50 cm⁻¹, the area is 743 at 44 cm⁻¹.", "In the vibration at 146 cm⁻¹, with the largest move of an atom taken as 0.1 Å, the first-order changes of length include +0.03 Å for Zn–Te (2.65 Å long) and −0.10 Å for Cd–Te (2.79 Å long).", "With a least direct gap of only 1.57 eV in r²SCAN+rVV10, the Raman strengths are rough, and in our test a gap of 1.2 eV gave ZnO the wrong strongest line. They grow fast as a gap narrows, so any error in the gap shows in them, and a laser of 2.33 eV that is near the real gap, or above it, gives other strengths, by resonance.", "Polar modes are given at their transverse frequencies, with only the Raman area that is scattered within about 15 cm⁻¹ of those. Their longitudinal and oblique waves scatter at other frequencies, up to 198 cm⁻¹, and are left out of the lines, the total and the shares.", "A separate calculation of its harmonic spectrum, by frozen waves, found no imaginary mode at its own wavevectors."]}, "run_times": {"this_property": ["r²SCAN+rVV10 finite-difference Γ-point phonons with their ground state (8 atoms, 54 k-points): 19 s on 16 vCPUs (AMD EPYC).", "r²SCAN DFPT permittivity and Born charges with their ground state (8 atoms, 54 k-points, 6×6×6 k-mesh for the density and further k-points of its own for the field's response): 38 s on 4 vCPUs (AMD EPYC).", "r²SCAN DFPT Raman tensors and χ⁽²⁾ with their ground state (8 atoms, 4×4×4 k-mesh, 8×8×8 k-mesh for the density and further k-points of its own for the field's response): 5.0 min on 16 vCPUs (AMD EPYC).", "Together these used 87 vCPU-minutes."]}}